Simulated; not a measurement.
{"formula": "BaFe2As2", "space_group": "I4/mmm", "property": "surface energy and work function", "of": {"face": "(1 0 1)", "termination": "half a plane of Ba, with Fe at 0.96 Å beneath it as cut"}, "method": {"name": "r²SCAN on a slab", "program": "dft", "known_error": "In our r²SCAN tests on four faces of Fe and Ni, work functions were 0.25 to 1.0 eV too low, and Fe's mean surface energy matched measurement; other magnets' are untested."}, "notes": ["Those differ slightly, which adds to the error of any difference between the runs, and can by itself fail a check.", "The slab was started in the crystal's magnetic order, and no other was tried at the face.", "The surface stress is rough: in our test on one face of a metal, it went from 0.8 to 1.9 N/m with the mesh and the thickness.", "The moments are sizes, for each element's outermost atoms, however deep those lie. Each is within a sphere whose radius is about 0.4 of its atom's shortest bond, so a change in that bond at the face changes the value by that alone.", "The cut leaves half of one plane on each side, and a face that ends in a whole plane can have very different values.", "The cut breaks 14.4 Ba–As (3.39 to 3.49 Å), 7.2 Fe–As (2.45 Å) and 7.2 Fe–Fe (2.79 to 2.92 Å) bonds per nm², for the two new faces together.", "The slab is bare and stoichiometric. A learned potential (PET-OMat) chose its cut and starting positions, from which r²SCAN relaxed it. A reconstruction may have been missed, and no other thickness was tried.", "The remaining notes are on the crystal's structure and ground state.", "In square sheets of Fe in tetrahedra, r²SCAN gives moments that are too large, and often a gap. Real crystals with such sheets are mostly metals, with smaller moments or, as in FeSe and LiFeAs, no magnetic order.", "r²SCAN can give a metal moments that are too large, or that the real one lacks, and can choose the wrong order."], "caution": "The crystal's structure or ground state is in some doubt; see the notes after the results.", "values": {"surface_energy_J_per_m2": 0.88, "work_function_eV": 2.56, "tensile_surface_stress_averaged_over_directions_N_per_m": 0.0, "outer_atoms_move_out_from_slab_middle_A": {"Ba": -0.25}, "moment_within_spheres_of_topmost_atoms_μB": {"Fe": 2.81}, "their_moment_within_spheres_in_the_crystal_μB": {"Fe": 2.91}}, "measured": ["Measured on BaFe2As2 (122-type iron arsenide, I4/mmm): work function 1.8 eV ((001) face, photoemission spectroscopy)."], "structure": {"cell": {"a": 4.039, "c": 13.194}, "sites": [["Ba", "2a", 0, 0, 0], ["Fe", "4d", 0, 0.5, 0.25], ["As", "4e", 0, 0, 0.3546]], "relaxed_in": "r²SCAN", "starting_structure": "a measured one from the Crystallography Open Database", "slab": {"atoms": 30, "thickness_A": 11.6, "surface_cell": {"a": 7.21, "b": 8.08, "gamma": 73.0}}}, "ground_state": {"method": "r²SCAN", "program": "dft", "energy_above_hull_meV_per_atom": 0, "magnetic_order": "antiferromagnetic"}, "notes_on_the_results": {"notes": ["The slab has a gap of 0.18 eV, at whose middle the Fermi level is taken.", "Another cut of this face gives 0.91 J/m².", "The remaining notes are on the crystal's structure and ground state.", "Its volume ends 5% larger than in the measured structure from which it began, which is beyond the usual error.", "In its magnetic order, a distortion strains the crystal by up to 2.2%, which is averaged out in the structure that is given."]}, "run_times": {"this_property": ["The learned potential PET-OMat, first guess at the structure, which DFT may not use (10 atoms): 11 s on 4 vCPUs (Intel Xeon).", "The learned potential PET-OMat, screening and relaxations of candidate slabs, 3 runs (at most 96 atoms): from 57 s (1 face) to 2.9 min (12 faces) on 16 vCPUs (AMD EPYC), summing to 4.9 min.", "r²SCAN relaxation in a fixed cell (20 atoms, 49 k-points, spin-polarised, cell with vacuum, 5 steps): 8.5 min on 4 vCPUs (Intel Xeon Platinum 8488C).", "r²SCAN relaxation in a fixed cell (40 atoms, 20 k-points, spin-polarised, cell with vacuum, 7 steps): 1.9 min on 16 vCPUs (AMD EPYC).", "r²SCAN single point (20 atoms, 100 k-points, spin-polarised, cell with vacuum): 4.3 min on 16 vCPUs (AMD EPYC).", "r²SCAN single point (10 atoms, 10×10×10 k-mesh, spin-polarised): 36 s on 4 vCPUs (AMD EPYC 9R45).", "r²SCAN single point (40 atoms, 42 k-points, spin-polarised, cell with vacuum): 5 s on one H100 GPU.", "r²SCAN single point (10 atoms, 924 k-points, spin-polarised): 47 s on 16 vCPUs (AMD EPYC).", "r²SCAN single point with band energies (20 atoms, 100 k-points, bands at 28 k-points, spin-polarised, cell with vacuum): 3.9 min on 16 vCPUs (AMD EPYC).", "r²SCAN relaxation in a fixed cell, 2 runs (30 atoms, 25 k-points, spin-polarised, cell with vacuum): 2.2 min (6 steps) and 9.7 min (8 steps) on 16 vCPUs (Intel Xeon).", "r²SCAN single point, 3 runs (spin-polarised): from 79 s (10 atoms, 952 k-points) to 3.2 min (30 atoms, 56 k-points, cell with vacuum) on 16 vCPUs, summing to 6.1 min.", "r²SCAN single point with band energies (30 atoms, 56 k-points, bands at 20 k-points, spin-polarised, cell with vacuum): 4.0 min on 16 vCPUs (Intel Xeon).", "Together these used 11 vCPU-hours and 5 s of an H100.", "These runs were for 4 cuts of its faces together."]}}